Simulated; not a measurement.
{"formula": "GeS2", "space_group": "I-42d", "property": "orbital make-up of the electronic states", "method": {"name": "r²SCAN, with Löwdin's projections of the states", "program": "our DFT code", "known_error": "In our tests on 61 crystals, our DFT code and VASP agreed within 0.05 eV on a centre and 1 point on a share nine times in ten, but another choice of orbitals often changes a share by 10 to 60% of itself, and typically moves a centre by 0.1 eV, or by 0.3 for an early metal's d and 0.7 for a metal's p."}, "notes": ["Our DFT code projects the states on free atoms' orbitals, made orthogonal by Löwdin's method, and our own script averages over energy, so counts and shares are approximate.", "A shell's centre is the mean energy of the middle 80% of its filled states, over all its element's atoms, and its marks are the means around their 10% and 90% points. Its count includes its share of the bonds, so a formally empty shell has one too.", "Energies are from the valence-band top, and states are counted down to −17 eV. A shell may have gaps between its marks, so its centre is a mean and needn't be a level. Weight in a distant band can pull a mark far out, and the centre too.", "The shares of the highest filled and the lowest empty state are means over any states that are degenerate with them. Those within 0.3 eV can differ, since a flatter band nearby can outweigh that state.", "The rest of the states lies in shells that aren't named, such as most elements' outer s, or in no orbital, as between the atoms.", "The remaining notes are on the crystal's structure and ground state.", "The measured crystal that matches it was made under high pressure, and may be only metastable at normal pressure.", "A real form can lie above another if it is made at high pressure or temperature. DFT can also misrank two forms, as r²SCAN puts rutile above anatase, and hcp Co above bcc.", "The gap in r²SCAN is typically 20 to 30% too narrow, by our tests."], "caution": "The crystal's structure or ground state is in some doubt; see the notes after the results.", "values": {"filled_shells": {"Ge 4s": {"electrons_per_atom": 1.2, "centre_eV": -9.75, "lower_mark_eV": -14.2, "upper_mark_eV": -5.6}, "Ge 4p": {"electrons_per_atom": 2.2, "centre_eV": null, "lower_mark_eV": null, "upper_mark_eV": -2.0}, "S 3p": {"electrons_per_atom": 4.5, "centre_eV": -2.04, "lower_mark_eV": -5.7, "upper_mark_eV": -0.3}}, "shares_within_0.3_eV_of_the_valence_band_top_percent": {"S 3p": 97, "Ge 4p": 1, "the rest": 2}, "shares_within_0.3_eV_of_the_conduction_band_bottom_percent": {"S 3p": 49, "Ge 4s": 32, "Ge 4p": 8, "the rest": 11}, "shares_of_the_highest_filled_state_percent": {"S 3p": 98, "the rest": 2}, "shares_of_the_lowest_empty_state_percent": {"S 3p": 51, "Ge 4s": 35, "Ge 4p": 4, "the rest": 11}}, "structure": {"cell": {"a": 5.676, "c": 9.021}, "sites": [["Ge", "4a", 0, 0, 0], ["S", "8d", 0.2282, 0.25, 0.125]], "relaxed_in": "r²SCAN", "starting_structure": "a measured one from the Crystallography Open Database"}, "ground_state": {"method": "r²SCAN", "program": "our DFT code", "energy_above_hull_meV_per_atom": 7, "magnetic_order": "none"}, "notes_on_the_results": {"notes": ["Part of Ge 4p lies far down, among the s bands, which pull its lower mark down to −12.7 eV, and can pull its centre too, which comes out at −5.87 eV, so neither is given as a value.", "The remaining notes are on the crystal's structure and ground state.", "Its volume ends 6% larger than in the measured structure from which it began, which is beyond the usual error.", "The crystal lies 7 meV per atom above another structure of this formula, a measured one (COD 2106673) in space group P2_1/c, whose strongest bonds, judged by their lengths, form layers."]}, "run_times": {"this_property": ["Our DFT code, r²SCAN single point with density of states (6 atoms, 6×6×6 k-mesh, 12×12×12 k-mesh for the density of states): 25 s on 4 vCPUs (AMD EPYC)."]}}